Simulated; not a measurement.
{"formula": "BaSr7Mn3Ti5O24", "space_group": "Cm", "property": "refractive index and optical absorption", "method": {"name": "r²SCAN+U by independent particles, moved to HSE06's gap, without excitons, local fields, phonons or spin–orbit coupling", "program": "dft", "known_error": "We have no test on magnets, and in our tests on 54 other crystals with direct gaps over 1.2 eV, it missed the refractive index measured below the gap by 3% on average."}, "notes": ["The onsets share the error of HSE06's gap. In our tests on 44 magnetic insulators of 3d metals, HSE06 missed the measured gap, mostly an edge of absorption, by 0.7 eV on average, and was usually too wide.", "The remaining notes are on the crystal's structure and ground state.", "In our tests on oxides, the gap in r²SCAN with a U missed measured ones by 0.5 eV on average, and was about as often too wide as too narrow.", "r²SCAN+U can choose the wrong magnetic order, or give one to a crystal that really has none."], "caution": "Some of these results are doubtful; see the notes after them.", "values": {"refractive_index_at_long_wavelengths": 2.35, "electronic_permittivity": 5.5, "refractive_index_at_589_nm": 2.52, "refractive_index_at_589_nm_by_polarisation": {"along c": 2.46, "along b": 2.55, "along a": 2.56}, "birefringence_at_long_wavelengths": 0.035, "birefringence_at_589_nm": 0.099, "abbe_number": null, "onset_of_direct_absorption_at_1_per_μm_eV": 2.39, "onset_above_band_gap_eV": 0.44, "onset_of_direct_absorption_at_10_per_μm_eV": 2.89, "direct_absorption_at_589_nm_per_μm": 0.0073, "efficiency_of_an_ideal_solar_cell_0.5_μm_thick_by_direct_absorption_percent": 11.4}, "structure": {"cell": {"a": 10.983, "b": 10.981, "c": 7.757, "beta": 90.01}, "sites": [["Ba", "2a", 0, 0, 0.0001], ["Sr", "2a", 0.0002, 0, 0.4914], ["Sr", "2a", 0.4969, 0, 0.0005], ["Sr", "2a", 0.4971, 0, 0.4918], ["Sr", "4b", 0.2489, 0.2482, 0.0012], ["Sr", "4b", 0.2488, 0.2486, 0.4919], ["Mn", "2a", 0.25, 0, 0.2471], ["Mn", "4b", 0.4983, 0.2487, 0.2471], ["Ti", "2a", 0.2498, 0, 0.7438], ["Ti", "2a", 0.7464, 0, 0.2474], ["Ti", "2a", 0.7475, 0, 0.7452], ["Ti", "4b", 0.4987, 0.2488, 0.7441], ["O", "2a", 0.2506, 0, 0.4916], ["O", "2a", 0.252, 0, 1.0024], ["O", "2a", 0.7456, 0, 0.9983], ["O", "2a", 0.7481, 0, 0.495], ["O", "4b", 0.1213, 0.3736, 0.2481], ["O", "4b", 0.1231, 0.3753, 0.7452], ["O", "4b", 0.1257, 0.1263, 0.743], ["O", "4b", 0.1266, 0.1268, 0.2517], ["O", "4b", 0.3727, 0.3732, 0.7438], ["O", "4b", 0.3743, 0.3709, 0.2499], ["O", "4b", 0.3743, 0.1242, 0.746], ["O", "4b", 0.3744, 0.1242, 0.2473], ["O", "4b", 0.4993, 0.2466, 1.0019], ["O", "4b", 0.4985, 0.2487, 0.4918]], "relaxed_in": "r²SCAN+U (U = 1.7 eV on Mn and 1.4 eV on Ti)", "starting_structure": "a calculated one from the Materials Project"}, "ground_state": {"method": "r²SCAN+U", "program": "dft", "energy_above_hull_meV_per_atom": 21, "magnetic_order": "antiferromagnetic"}, "notes_on_the_results": {"notes": ["Every transition is moved up by 1.05 eV, which makes the least direct gap 1.95 eV, as in HSE06. That is also its band gap. The calculated cell, of 80 atoms, is nearly 8 copies of a smaller one, whose bands it folds together, so the least direct gap here may be an indirect gap of that smaller cell.", "The transition across r²SCAN+U's least direct gap is forbidden or nearly so: its Kane energy 2|p|²/m is under 0.01 eV. The first transition at that point whose mean Kane energy is 1 eV or more lies 0.87 eV higher.", "Direct absorption that is under 1 per μm, but can still matter in a thick piece, begins at the least direct gap of 1.95 eV.", "Some polarisation reaches 1 per μm at 2.35 eV, and at 2.85 eV all of them do, a spread of 0.49 eV. The first polarisation lies along a and the last along c, 89° apart.", "Up to 9 eV, the mean ε₂, smoothed by 0.1 eV, has a peak of 8.0 at 5.8 eV.", "Light of 589 nm lies above the direct gap, so the index there is the real part of a complex one, which we haven't tested and which can change fast with the wavelength. The mean index rises by 0.1891 from 656 to 486 nm, for an Abbe number of 8.1, which doesn't count, since the crystal absorbs at or near those wavelengths.", "Sunlight (AM1.5G) offers 15.8 mA/cm² above the band gap of 1.95 eV, of which a film 500 nm thick on a mirror, with no reflection at its front, absorbs 7.6. With only the radiative loss of a perfect absorber with that gap, a film's efficiency would be 11.4%. That is as uncertain as the absorption near the edge.", "The shift exceeds the gap that it corrects, so the strength of the absorption near the edge is uncertain. Where that absorption is strong, the index is uncertain too, even at long wavelengths. In a magnet one shift for all transitions is crude, and those within an ion's own shell, which colour many such crystals, are missing."]}, "run_times": {"this_property": ["HSE06 single point with band energies (80 atoms, 9 k-points, bands at 1 k-point, spin-polarised): 2.1 min on 32 vCPUs (AMD EPYC).", "r²SCAN+U single point with independent-particle optics (80 atoms, 48 k-points, 24-point k-mesh for the optics, 701 bands, k·p interpolation between the k-points, spin-polarised): 11 min on 16 vCPUs (AMD EPYC).", "r²SCAN+U single point with independent-particle optics (80 atoms, 48 k-points, 1 k-point for the optics, 258 empty bands, spin-polarised): 17 min on 16 vCPUs (AMD EPYC).", "Together these used 8.4 vCPU-hours."]}}